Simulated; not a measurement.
{"formula": "KCu3Te2", "space_group": "C2/m", "property": "band gap", "method": {"name": "HSE06, without phonons or spin–orbit coupling, but for the values that name the coupling", "program": "dft", "known_error": "In our tests on 80 compounds of Cu or Ag, HSE06 missed the measured gap by 0.35 eV on average, and was usually too narrow."}, "notes": ["The change that spin–orbit coupling makes to the gap is from HSE06 made self-consistent with it.", "Coordinates of k are in the reciprocal axes of the conventional cell."], "values": {"band_gap_eV": 1.36, "gap_type": "direct", "valence_top_at": "Γ", "conduction_bottom_at": "Γ", "least_direct_gap_eV": 1.36, "band_gap_with_spin_orbit_eV": 1.27, "least_direct_gap_with_spin_orbit_eV": 1.27}, "structure": {"cell": {"a": 16.455, "b": 4.233, "c": 8.694, "beta": 111.02}, "sites": [["K", "4i", 0.1312, 0, 0.0438], ["Cu", "4i", 0.0863, 0, 0.4147], ["Cu", "4i", 0.3004, 0, 0.5227], ["Cu", "4i", 0.4173, 0, 0.4094], ["Te", "4i", 0.2034, 0, 0.6993], ["Te", "4i", 0.4782, 0, 0.7513]], "relaxed_in": "r²SCAN", "starting_structure": "a measured one from the Crystallography Open Database"}, "ground_state": {"method": "r²SCAN", "program": "dft", "energy_above_hull_meV_per_atom": 20, "band_gap_eV": 0.88, "band_gap_with_spin_orbit_eV": 0.82, "magnetic_order": "none"}, "notes_on_the_results": {"notes": ["The valence bands are as high at a point near k = (0.2, 0, −0.23), to within 0.01 eV."]}, "run_times": {"this_property": ["HSE06 single point with band energies, 2 runs (12 atoms): 13 s (16 k-points, bands at 1 k-point) and 51 s (60 k-points, bands at 5 k-points) on 16 vCPUs (AMD EPYC).", "HSE06 single point (12 atoms, 60 k-points): 93 s on 16 vCPUs (Intel Xeon 6975P-C).", "HSE06+SOC single point with band energies (12 atoms, 16 k-points, bands at 1 k-point): 1.8 min on 32 vCPUs (AMD EPYC).", "Together these used 98 vCPU-minutes."]}}